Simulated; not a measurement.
{"formula": "Ca3EuMn2O8", "space_group": "P4mm", "property": "magnetic ground state among collinear orders", "method": {"name": "r²SCAN+U (U = 1.7 eV on Mn)", "program": "dft", "known_error": "On oxides and halides with a U in our tests, it told rightly whether a magnet has a net moment or is an antiferromagnet in 158 of 184, missed measured ordered moments by 0.3 μB on average, and gave an order to 10 of 11 that really have none. Its competing phases and elements may have used any of our builds. Put on one zero, their energies agreed within 0.13 meV per atom in nine of ten, but about one magnetic run in fifty ended in another state."}, "notes": ["The moments are spins alone, and a site's is that within a sphere whose radius is about 0.4 of its atom's shortest bond.", "A label such as Mn1 counts that element's sites, in the structure's order.", "Moments that are too large can reverse the polarisation's sign, as they do in iron.", "r²SCAN puts Eu's filled 4f levels too high, which narrows the gap of a compound of divalent Eu or closes it, and its volume can be 5% too small. It also binds trivalent Eu too weakly, by about 0.6 eV for each Eu atom beyond its usual error, in our test against measurement."], "caution": "Some of these results are doubtful; see the notes after them.", "structure": {"cell": {"a": 3.764, "c": 11.802}, "sites": [["Ca", "1a", 0, 0, 0], ["Ca", "1a", 0, 0, 0.2801], ["Ca", "1b", 0.5, 0.5, 0.49], ["Eu", "1b", 0.5, 0.5, 0.7822], ["Mn", "1a", 0, 0, 0.6322], ["Mn", "1b", 0.5, 0.5, 0.14], ["O", "1a", 0, 0, 0.4723], ["O", "1a", 0, 0, 0.803], ["O", "1b", 0.5, 0.5, 0.301], ["O", "1b", 0.5, 0.5, 0.9739], ["O", "2c", 0.5, 0, 0.1376], ["O", "2c", 0.5, 0, 0.638]], "relaxed_in": "r²SCAN+U (U = 1.7 eV on Mn)", "starting_structure": "a calculated one, made by putting other elements into a structure from the Materials Project or the Crystallography Open Database and relaxing it with the learned potential PET-OMat"}, "values": {"magnetic_order": "ferrimagnetic", "kind_of_order_is_decided_in_this_method": false, "net_moment_μB_per_formula_unit": 0.23, "magnetisation_T": 0.016, "site_moments_μB": {"Eu": -6.19, "Mn1": 2.9, "Mn2": 2.77}, "spin_polarisation_at_fermi_level_percent": -71, "list_of_orders": [{"order": "spins opposed in none of the Mn1–Mn1 pairs at 3.77 Å, none of the Mn2–Mn2 pairs at 3.77 Å, all of the Mn1–Mn2 pairs at 6.39 Å, none at 6.57 Å and all of the Eu–Mn1 pairs at 3.20 Å", "energy_meV_per_magnetic_atom": -1.6}, {"order": "the ground state's order (spins opposed in none of the Mn1–Mn1 pairs at 3.77 Å, none of the Mn2–Mn2 pairs at 3.77 Å, none of the Mn1–Mn2 pairs at 6.39 Å, none at 6.57 Å and all of the Eu–Mn1 pairs at 3.20 Å)", "energy_meV_per_magnetic_atom": -1.4}, {"order": "spins opposed in none of the Mn1–Mn1 pairs at 3.77 Å, none of the Mn2–Mn2 pairs at 3.77 Å, all of the Mn1–Mn2 pairs at 6.39 Å, all at 6.57 Å and all of the Eu–Mn1 pairs at 3.20 Å", "energy_meV_per_magnetic_atom": -1.1}, {"order": "parallel spins", "energy_meV_per_magnetic_atom": 0}, {"order": "spins opposed in all of the Mn1–Mn1 pairs at 3.77 Å, all of the Mn2–Mn2 pairs at 3.77 Å, half of the Mn1–Mn2 pairs at 6.39 Å, half at 6.57 Å and half of the Eu–Mn1 pairs at 3.20 Å", "energy_meV_per_magnetic_atom": 109}]}, "ground_state": {"method": "r²SCAN+U", "program": "dft", "energy_above_hull_meV_per_atom": 15}, "notes_on_the_results": {"notes": ["By their coarse meshes of k-points, the list's energies can be several meV off.", "The polarisation is averaged over about 0.1 eV, and is negative since it favours the minority spin.", "Its Eu has a moment of about 6 μB, which marks it as trivalent, or nearly so. The real trivalent ion has no moment in its ground state, since its orbital moment, which is left out here, cancels its spin. r²SCAN+U also puts its one empty majority-spin 4f level at or just above the Fermi level, which closes any real gap or makes it far too narrow.", "The magnetic order is undecided, since the lowest states are too close to rank with confidence. One of them has a net moment of 13.0 μB per formula unit, and the values are for another. Spins are opposed in all of the Eu–Mn1 pairs at 3.20 Å and in none of the Eu–Eu pairs at 3.76 Å. The pairs of Mn spins that O bridges at over 140° are Mn–O–Mn at 3.76 Å (176 to 178°).", "No state is clearly lower than this one, of those found from 25 collinear starts. The list's distances and energies, per Eu or Mn atom, are from rougher runs with fewer k-points, on one structure close to the final one. With the two compared states relaxed and with the full k-points, this state lies 0.3 meV per Eu or Mn atom below parallel spins. The list leaves out further states, from −1.0 up.", "The starting structure's symmetry leaves electrons in a partly filled degenerate level, so strains that split it were tried too, and led to this state. Parallel spins weren't found with the same distortion, so the small difference between the two may hold more than a coupling of the spins.", "The electrons with a U may settle in several states, and this is the lowest that a search found in this cell. A run that starts from free atoms' orbitals, with high parallel spins, ends instead in another metallic state. That lies 4 meV per atom above the lowest state that a search of the orbitals finds, with both on a starting guess that a learned potential had relaxed and DFT hadn't.", "The minority spin has a gap of 0.36 eV, with the Fermi level within 0.05 eV of its upper edge.", "The crystal comes out as a metal with its U, which suits insulators: a U favours moments, and an order of charges or orbitals that would open a gap can be missed."]}}